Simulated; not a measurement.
{"series": "Reductive elimination of H–NEt2 from MH(NEt2), in the gas", "what_changes": "the central atom, M", "about": "These values are gathered from the members' own records, and the series may have further members that aren't given here. A pair of members is compared in the methods that have both. The methods disagree on it if two put it in opposite orders, each by more than any stated margin, and it's otherwise too close to tell if one is within that margin. Signs are counted likewise. A percentage is null where the mean size is within the margin. Agreement between methods doesn't show that they're right.", "quantities": [{"quantity": "the reaction's enthalpy at 298 K, in kJ/mol", "methods_and_checks": ["Single points, in Gaussian bases, on PBE0-D3(BJ) structures, with shared vibrational and spin–orbit terms. CCSD(T) is in a triple-zeta basis, with MP2's correction to quadruple zeta. A member may never have been made. The check that follows covers only the members that are marked as within it. On 16 measured enthalpies of reductive elimination (of H2, CH4, SiH4 or a halogen, mostly from groups 13 and 14), ωB97M-V is off by a mean of 11 kJ/mol (3.7%), and passes the marks that were set beforehand."], "members": [{"member": "ZnH(NEt2)", "note": "In ωB97M-V, the saddle is a mixture of spins (⟨S²⟩ is 0.29, against 0.00 for a pure singlet), and its energy isn't corrected for that.", "ωB97M-V": 1.7, "PBE0-D3(BJ)": 2.5, "r²SCAN-D4": 25.8, "ωB97M(2)": 10.1, "CCSD(T)": 20.5}, {"member": "SeH(NEt2)", "ωB97M-V": 116.7, "PBE0-D3(BJ)": 128.1, "r²SCAN-D4": 129.0, "ωB97M(2)": 128.0, "CCSD(T)": 121.3}, {"member": "TeH(NEt2)", "note": "Te has a degenerate ground state, whose spin–orbit lowering (about 27 kJ/mol to first order) is treated only roughly, and may be missed in part or wholly. Every method shares that error.", "ωB97M-V": 43.4, "PBE0-D3(BJ)": 54.6, "r²SCAN-D4": 50.5, "ωB97M(2)": 54.8, "CCSD(T)": 51.3}], "agreement": {"margin": 4.0, "all methods": {"on_each_member's_sign": {"agree": 2, "disagree": 0, "too_close_to_tell": 1}, "on_each_pair's_order": {"agree": 3, "disagree": 0}}, "PBE0-D3(BJ) against ωB97M-V": {"on_each_member's_sign": {"agree": 2, "disagree": 0, "too_close_to_tell": 1}, "on_each_pair's_order": {"agree": 3, "disagree": 0}, "mean_difference": 7.8, "mean_absolute_difference_as_percent_of_the_mean_size": 14.5, "mean_absolute_difference_in_changes_between_members_as_percent_of_their_mean_size": 9.2}, "r²SCAN-D4 against ωB97M-V": {"on_each_member's_sign": {"agree": 2, "disagree": 0, "too_close_to_tell": 1}, "on_each_pair's_order": {"agree": 3, "disagree": 0}, "mean_difference": 14.5, "mean_absolute_difference_as_percent_of_the_mean_size": 26.9, "mean_absolute_difference_in_changes_between_members_as_percent_of_their_mean_size": 14.8}, "ωB97M(2) against ωB97M-V": {"on_each_member's_sign": {"agree": 2, "disagree": 0, "too_close_to_tell": 1}, "on_each_pair's_order": {"agree": 3, "disagree": 0}, "mean_difference": 10.4, "mean_absolute_difference_as_percent_of_the_mean_size": 19.2, "mean_absolute_difference_in_changes_between_members_as_percent_of_their_mean_size": 2.6}, "CCSD(T) against ωB97M-V": {"on_each_member's_sign": {"agree": 2, "disagree": 0, "too_close_to_tell": 1}, "on_each_pair's_order": {"agree": 3, "disagree": 0}, "mean_difference": 10.4, "mean_absolute_difference_as_percent_of_the_mean_size": 19.3, "mean_absolute_difference_in_changes_between_members_as_percent_of_their_mean_size": 12.3}}}, {"quantity": "the saddle point's enthalpy over the separate reactants at 298 K, in kJ/mol", "methods_and_checks": ["Single points, in Gaussian bases, on PBE0-D3(BJ) structures, with shared vibrational and spin–orbit terms. CCSD(T) is in a triple-zeta basis, with MP2's correction to quadruple zeta. A member may never have been made. The check that follows covers only the members that are marked as within it. A check on 9 measured activation energies (of β-hydride elimination from alkyls of B, Al and Ga, and of the decay of SiH4, Si2H6 and GeH4) missed its marks, as only 5 gave a saddle in PBE0. With ωB97M-V added for such saddles, 9 of the same cases give one, and ωB97M-V is off by a mean of 10 kJ/mol (6.3%), and most on Si2H6, whose saddle lies under its products. Its changes between like molecules are 83% off, and too few are clear for a verdict."], "members": [{"member": "ZnH(NEt2)", "note": "In ωB97M-V, the saddle is a mixture of spins (⟨S²⟩ is 0.29, against 0.00 for a pure singlet), and its energy isn't corrected for that.", "ωB97M-V": 265.6, "PBE0-D3(BJ)": 243.4, "r²SCAN-D4": 233.2, "ωB97M(2)": 267.7, "CCSD(T)": 241.7}, {"member": "SeH(NEt2)", "note": "The saddle is a singlet, and leads to products of that spin or to their complex. Reaching the triplet product needs a change of spin, and a saddle in that spin may lie lower.", "ωB97M-V": 139.1, "PBE0-D3(BJ)": 130.9, "r²SCAN-D4": 123.8, "ωB97M(2)": 136.3, "CCSD(T)": 132.1}, {"member": "TeH(NEt2)", "note": "The saddle is a singlet, and leads to products of that spin or to their complex. Reaching the triplet product needs a change of spin, and a saddle in that spin may lie lower. Te has a degenerate ground state, whose spin–orbit lowering (about 27 kJ/mol to first order) is treated only roughly, and may be missed in part or wholly. Every method shares that error.", "ωB97M-V": 137.5, "PBE0-D3(BJ)": 126.4, "r²SCAN-D4": 118.8, "ωB97M(2)": 131.7, "CCSD(T)": 127.3}], "agreement": {"margin": 4.0, "all methods": {"on_each_member's_sign": {"agree": 3, "disagree": 0}, "on_each_pair's_order": {"agree": 2, "disagree": 0, "too_close_to_tell": 1}}, "PBE0-D3(BJ) against ωB97M-V": {"on_each_member's_sign": {"agree": 3, "disagree": 0}, "on_each_pair's_order": {"agree": 2, "disagree": 0, "too_close_to_tell": 1}, "mean_difference": -13.8, "mean_absolute_difference_as_percent_of_the_mean_size": 7.7, "mean_absolute_difference_in_changes_between_members_as_percent_of_their_mean_size": 10.9}, "r²SCAN-D4 against ωB97M-V": {"on_each_member's_sign": {"agree": 3, "disagree": 0}, "on_each_pair's_order": {"agree": 2, "disagree": 0, "too_close_to_tell": 1}, "mean_difference": -22.1, "mean_absolute_difference_as_percent_of_the_mean_size": 12.2, "mean_absolute_difference_in_changes_between_members_as_percent_of_their_mean_size": 13.3}, "ωB97M(2) against ωB97M-V": {"on_each_member's_sign": {"agree": 3, "disagree": 0}, "on_each_pair's_order": {"agree": 2, "disagree": 0, "too_close_to_tell": 1}, "mean_difference": -2.17, "mean_absolute_difference_as_percent_of_the_mean_size": 2.0, "mean_absolute_difference_in_changes_between_members_as_percent_of_their_mean_size": 6.2}, "CCSD(T) against ωB97M-V": {"on_each_member's_sign": {"agree": 3, "disagree": 0}, "on_each_pair's_order": {"agree": 2, "disagree": 0, "too_close_to_tell": 1}, "mean_difference": -13.7, "mean_absolute_difference_as_percent_of_the_mean_size": 7.6, "mean_absolute_difference_in_changes_between_members_as_percent_of_their_mean_size": 13.2}}}]}